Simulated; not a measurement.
{"formula": "TaV2Ga2", "space_group": "P4/mbm", "property": "Bader charges", "method": {"name": "r²SCAN, with Bader's analysis of the density", "program": "our DFT code", "known_error": "In our tests on over 100 crystals, our DFT code's and VASP's mean charges of an element differed by 0.01 e in the median, and by about 0.3 e at most, in perchlorates, where our DFT code's match a calculation with all the electrons."}, "notes": ["A Bader charge is not an oxidation state: in a salt it's usually smaller, and in an alloy it also counts how the atoms share the space.", "Our own script averages the atoms' charges, and gives any maximum of the density on a bond between two like atoms of a non-metal or metalloid to those atoms.", "Electrons between the atoms, as in an electride, count as an atom's unless the density has a maximum there.", "The values leave out spin–orbit coupling."], "caution": "The crystal's structure or ground state is in some doubt; see the notes after the results.", "values": {"mean_charges_e": {"Ta": 0.41, "V": 0.77, "Ga": -0.98}, "mean_basin_volumes_Å3": {"Ta": 18.1, "V": 11.6, "Ga": 16.5}}, "structure": {"cell": {"a": 6.789, "c": 3.225}, "sites": [["Ta", "2a", 0, 0, 0], ["V", "4h", 0.1751, 0.6751, 0.5], ["Ga", "4g", 0.3738, 0.8738, 0]], "relaxed_in": "r²SCAN", "starting_structure": "a calculated one from the Alexandria database"}, "ground_state": {"method": "r²SCAN", "program": "our DFT code", "energy_above_hull_meV_per_atom": 68, "magnetic_order": "antiferromagnetic"}, "notes_on_the_results": {"notes": ["The remaining notes are on the crystal's structure and ground state.", "Only some starts reach its moments, and DFT often gives such a metal moments that the real one lacks, so this one's may not be real."]}, "run_times": {"this_property": ["Our DFT code, r²SCAN single point with Bader charges (10 atoms, 550 k-points, spin-polarised): 81 s on 16 vCPUs (AMD EPYC)."]}}